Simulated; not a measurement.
{"capacitor": "A film of polar (Pca2₁) Hf₀.₅Zr₀.₅O₂ (001), 8 cation planes thick, at the polar bulk's lattice, between N-ended MoN(0001) electrodes", "model": "It's a periodic stack at 0 K, which starts as one domain with abrupt, coherent interfaces, though the search may move their outermost anions. One slab of the electrode joins the film's top to the next image's bottom, which shorts the capacitor. The cell's area is 26.4 Å², each plane has 2 of the film's cations, and the electrodes are strained onto it. The alloy is one ordered arrangement, with the same composition in every layer, so its gap can differ from a random alloy's. Unless a change is named, the film starts stoichiometric, with each face ending in half of a plane of O, one for each outermost cation. Polarisation is counted from the cubic fluorite's, with every O kept between its two planes of cations.", "method": "Plane-wave PAW DFT in VASP 6.6.1 at 520 eV, with 6 irreducible k-points, Gaussian smearing of 0.15 eV and no spin. For each face the learned potential PET-MAD proposed structures, from a basin-hopping search of the registry and the outermost atoms' places, at one orientation of the electrode. Where it found several low ones, they were ranked by three DFT steps each, in a film of 6 cation planes whose middle was held as in the bulk. The whole stack's atoms and its third cell vector were then relaxed in r²SCAN+rVV10, with PET-MAD proposing the steps. Every other method is a single point on that structure. A barrier is the distance from the Fermi level to the film's band edge, extrapolated to its outermost cations along the straight line of the electrostatic potential at its middle's atoms, whose slope is the field. In a polar (001) fluorite that line is fitted with a tail from each face, which falls to 31% a plane, so its field is the one that the middle would have without the faces' distortions. r²SCAN+rVV10's edges are those of a crystal that repeats the film's middle, on a Γ-centred mesh and without spin–orbit coupling. Each other method's edges are those, moved by its difference from r²SCAN+rVV10 in the bulk. r²SCAN+rVV10, PBEsol, LDA and RPBE, whose gaps are too small, are each self-consistent in the whole stack, as is TASK, whose gap is wider. The values with HSE06's edges keep r²SCAN+rVV10's potential and Fermi level in the stack. The polarisation is the Berry phase of the crystal that repeats the middle, and the displacement field adds the electrons' response to the film's field, by PBEsol's optical permittivity. A layer's offset is null where it lacks a fifth or more of the bulk's anions. A contact is a pair within 1.2 times the sum of its covalent radii, and isn't a bond where anions lie between two metals.", "known_errors": "These ideal interfaces miss our marks against measured ones, which are rough, oxidised and full of defects. Our 52 barriers with HSE06's edges are a mean of 0.6 eV (28%) off, counting three that we couldn't calculate as wholly wrong, and their changes between electrodes 0.47 eV (94%), with 71% of signs right. In GaN the Fermi level always came out too near the valence band, by up to 1.2 eV. In our own tests, HSE06 in the whole stack differed from its edges alone by a mean of 0.15 eV, and by up to 0.7 (25%). An electrode twice as thick moved two stacks' barriers by up to 0.07 eV (3%), and Quantum ESPRESSO matched VASP's PBEsol barriers to a mean of 0.01 eV (under 1%). The barriers' changes on switching also miss our mark. Eight are a mean of 0.7 eV (130%) from measured ones, which is worse than guessing no change. SrRuO₃'s screening length on BaTiO₃ is 2.1 and 3.4 times two measured ones. An electrode twice as thick moved two stacks' changes by 0.05 eV (14 and 10%). Faces of nearly the same energy can have very different barriers, and the search can miss a lower one. Between HfO₂, Hf₀.₅Zr₀.₅O₂ and ZrO₂ on one electrode, beyond the usual shift between those films, 30% of the barriers differed by over 0.25 eV (14% of their mean), and the worst by 2.5 eV, which can reverse the change on switching. So such a difference may come from the face that was found, and not from the film or electrode.", "numerical_checks": "The relaxation took 7 DFT points, and left a largest force of 0.024 eV/Å. With the faces' tails fitted, r²SCAN+rVV10's voltage across the film, as the top's barrier less the bottom's, is 0.68 V, where a plain line gives 0.35. A single point with spin ended with no moment over 0.05 µB. A finer k-mesh moves PBEsol's barriers by up to 0.095 eV (2.4% of its gap), and the voltage across the film from 0.676 to 0.678 V (by 0%).", "doubts": ["The electrode is strained by up to 8.1%.", "Some of these results are doubtful; see the notes after them."], "the_film's_bulk": {"lattice": "stress-free", "atoms_in_its_cell": 12, "that_cell's_r²SCAN+rVV10_edges_A": [5.245, 5.035, 5.057], "angles_deg": [90.0, 90.0, 90.0], "gaps_eV": {"r²SCAN+rVV10": 4.59, "PBEsol": 4.03, "LDA": 3.97, "RPBE": 4.14, "TASK": 5.33, "HSE06": 5.75}, "the_polar_phase's_r²SCAN+rVV10_polarisation_across_the_film_uC_per_cm2": 54.7, "its_PBEsol_optical_permittivity": 5.22}, "the_electrodes": {"crystal": "NiAs-type MoN", "face": "N-ended MoN(0001)", "r²SCAN+rVV10_bulk_a_b_c_A": [2.852, 2.852, 5.681], "principal_strains_to_fit_the_film_percent": [1.9, -8.1], "atomic_planes": 7, "atoms_in_its_first_plane": {"N": 4}}, "on_switching": {"about": "The downward state is the upward one inverted. Each polarity has its own lowest interfaces, so these include any change in their bonding or registry, which a real electrode may not follow. The effective screening length is ε₀ times the barrier's change over the displacement field's, and is negative where that bonding outweighs the imperfect screening."}, "polarised_upwards": {"outcome": "It stays polar, with 108% of the bulk's polarisation across its middle.", "between_the_outermost_cation_planes_A": 17.54, "barriers_at_the_bottom_and_top_eV": {"HSE06's edges on r²SCAN+rVV10's line-up": {"for_electrons": [2.93, 3.61], "for_holes": [2.86, 2.18]}, "r²SCAN+rVV10": {"for_electrons": [2.51, 3.19], "for_holes": [2.12, 1.44]}, "PBEsol": {"for_electrons": [2.15, 2.82], "for_holes": [1.92, 1.24]}, "LDA": {"for_electrons": [2.14, 2.79], "for_holes": [1.88, 1.22]}, "RPBE": {"for_electrons": [2.21, 2.9], "for_holes": [1.97, 1.27]}, "TASK": {"for_electrons": [2.94, 3.7], "for_holes": [2.42, 1.66]}, "PBEsol_on_a_finer_k-mesh": {"for_electrons": [2.24, 2.92], "for_holes": [1.82, 1.14]}}, "r²SCAN+rVV10_in_the_middle": {"upward_polarisation_of_its_structure_at_no_field_uC_per_cm2": 59.3, "upward_displacement_field_uC_per_cm2": 61.1, "strain_across_the_film_percent": -0.4}, "r²SCAN+rVV10_cation_planes_from_the_bottom": {"height_A": [0.0, 2.52, 5.07, 7.6, 10.12, 12.64, 15.12, 17.54], "cations'_offset_above_their_layer's_anions_A": [null, 0.26, 0.3, 0.31, 0.32, 0.33, 0.33, null], "that_offset_in_the_bulk_A": [0.29, 0.29, 0.29, 0.29, 0.29, 0.29, 0.29, 0.29], "states_at_the_Fermi_level_per_eV_and_cation": [0.0063, 0.00029, 1.9e-05, 1e-06, 2.1e-06, 2.8e-05, 0.00058, 0.0089], "nearest_phase_of_each_pair_of_neighbouring_layers": ["polar upwards, but distorted", "polar upwards", "polar upwards", "polar upwards", "polar upwards", "polar upwards", "polar upwards, but distorted"], "cations'_mean_Bader_charge_e": [2.63, 2.67, 2.67, 2.67, 2.67, 2.67, 2.66, 2.6]}, "r²SCAN+rVV10_interfaces": {"bottom": {"outermost_cations_to_the_electrode's_first_plane_A": 2.25, "that_plane's_buckling_A": 0.13, "outermost_non-metals'_heights_beyond_those_cations_A": {"O": [0.97, 0.99]}, "contacts_from_the_film_to_the_electrode": [{"pair": "O–N", "per_nm2": 7.6, "shortest_and_mean_A": [1.33, 1.34]}, {"pair": "Zr–N", "per_nm2": 3.8, "shortest_and_mean_A": [2.32, 2.32]}, {"pair": "Hf–N", "per_nm2": 3.8, "shortest_and_mean_A": [2.33, 2.33]}, {"pair": "Zr–Mo", "per_nm2": 7.6, "shortest_and_mean_A": [3.8, 3.82]}, {"pair": "Hf–Mo", "per_nm2": 7.6, "shortest_and_mean_A": [3.8, 3.83]}], "the_film_is_reconstructed_here": "Its atoms under the outermost cations lie up to 0.6 Å from the bulk's sites.", "Bader_charge_of_the_electrode's_nearer_half_e_per_nm2": -1.71, "outermost_non-metals'_mean_Bader_charges_e": {"O": -0.82}, "search": "PET-MAD relaxed 192 structures, and DFT tried 3. In J/m² over the chosen one they had 0.10, 0.16, 0.00 in r²SCAN+rVV10, roughly, and -0.24, -0.09, 0.00 on PET-MAD."}, "top": {"outermost_cations_to_the_electrode's_first_plane_A": 1.9, "that_plane's_buckling_A": 0.13, "outermost_non-metals'_heights_beyond_those_cations_A": {"O": [-0.22, 0.54]}, "contacts_from_the_film_to_the_electrode": [{"pair": "O–N", "per_nm2": 3.8, "shortest_and_mean_A": [1.4, 1.4]}, {"pair": "Zr–N", "per_nm2": 7.6, "shortest_and_mean_A": [2.16, 2.48]}, {"pair": "Hf–N", "per_nm2": 11.4, "shortest_and_mean_A": [2.2, 2.46]}, {"pair": "Hf–Mo", "per_nm2": 7.6, "shortest_and_mean_A": [3.16, 3.53]}, {"pair": "Zr–Mo", "per_nm2": 7.6, "shortest_and_mean_A": [3.46, 3.52]}], "Bader_charge_of_the_electrode's_nearer_half_e_per_nm2": -4.51, "outermost_non-metals'_mean_Bader_charges_e": {"O": -1.05}, "search": "PET-MAD relaxed 192 structures, and DFT tried 3. In J/m² over the chosen one they had 0.36, 0.00, 0.02 in r²SCAN+rVV10, roughly, and -0.09, 0.00, 0.01 on PET-MAD."}}, "r²SCAN+rVV10_structure": {"formula": "O32Zr8Hf8N16Mo12", "cell_A": [[0.002, 5.035, 0.0], [-5.245, 0.0, 0.0], [-0.627, 1.349, 30.095]], "atoms_x_y_z_A": "N -0.77 0.35 -4.97; N -3.37 0.37 -4.96; N -2.07 2.86 -4.95; N -4.72 2.89 -4.95; Mo -4.71 1.21 -3.58; Mo -3.38 3.73 -3.58; Mo -2.05 1.22 -3.53; Mo -0.79 3.74 -3.53; N -3.38 0.36 -2.32; N -4.71 2.89 -2.31; N -2.13 2.87 -2.19; N -0.71 0.35 -2.19; O -3.40 0.39 -0.99; O -4.71 2.95 -0.97; Zr -2.75 2.44 0.00; Hf -0.03 4.95 0.00; O -1.63 0.96 0.76; O -4.27 1.33 1.05; O -1.16 3.53 1.05; O -3.78 3.83 1.18; Zr -2.53 0.02 2.50; Hf -5.10 2.62 2.54; O -0.77 0.99 3.28; O -3.36 1.65 3.34; O -1.47 3.65 3.70; O -4.10 4.04 3.73; Hf -0.21 5.03 5.06; Zr -2.82 2.68 5.09; O -4.60 1.69 5.76; O -1.95 0.97 5.76; O -1.24 3.65 6.29; O -3.89 4.07 6.30; Hf -5.11 2.69 7.59; Zr -2.48 0.00 7.60; O -3.33 1.74 8.23; O -0.70 0.98 8.27; O -1.40 3.65 8.83; O -4.05 4.07 8.85; Zr -2.82 2.67 10.11; Hf -0.20 5.02 10.12; O -2.00 0.91 10.72; O -4.60 1.71 10.77; O -1.26 3.62 11.37; O -3.91 4.05 11.38; Zr -2.48 5.02 12.63; Hf -5.08 2.69 12.64; O -0.65 0.90 13.14; O -3.31 1.74 13.26; O -3.99 4.08 13.92; O -1.38 3.62 13.92; Hf -0.19 0.05 15.03; Zr -2.86 2.70 15.21; O -2.01 0.87 15.53; O -4.82 1.92 15.56; O -4.00 4.32 16.49; O -1.26 3.79 16.49; O -3.13 2.09 17.32; Zr -2.49 0.20 17.49; Hf -5.03 2.85 17.59; O -0.36 0.87 18.08; N -1.37 3.50 19.39; N -4.02 3.52 19.41; N -0.14 0.95 19.45; N -2.70 0.94 19.51; Mo -2.70 2.62 20.69; Mo -0.09 2.64 20.73; Mo -4.02 0.10 20.74; Mo -1.41 0.08 20.78; N -4.01 3.47 22.13; N -1.40 3.46 22.14; N -2.72 0.97 22.16; N -0.09 0.96 22.16; Mo -4.02 0.07 23.63; Mo -2.71 2.60 23.64; Mo -0.08 2.61 23.64; Mo -1.40 0.05 23.65"}}, "notes_on_the_results": {"doubts": ["In this stack, the bottom electrode's plane 1, counted from the film, slid over the next by 1.5 Å, out of its crystal's stacking.", "In this stack, the top electrode's plane 1, counted from the film, slid over the next by 1.5 Å, out of its crystal's stacking."]}, "run_times": ["r²SCAN+rVV10 relaxation of the film's bulk crystal in VASP (12 atoms): 974 s on 32 vCPUs (AMD EPYC).", "r²SCAN+rVV10, PBEsol, LDA, RPBE, TASK band edges of the film's bulk crystal in VASP (12 atoms): 110 s on 32 vCPUs (AMD EPYC).", "HSE06 band edges of the film's bulk crystal in VASP (12 atoms): 2,856 s on 32 vCPUs (AMD EPYC).", "r²SCAN+rVV10 Berry phases and PBEsol optical permittivity of the film's bulk crystal in VASP (12 atoms): 1,084 s on 32 vCPUs (AMD EPYC).", "r²SCAN+rVV10 relaxation of an electrode's bulk crystal in VASP (4 atoms): 337 s on 16 vCPUs (Intel Xeon).", "search for an interface's structure with the learned potential PET-MAD, 2 runs (52 atoms): 259 to 409 s each on 32 vCPUs (AMD EPYC, Intel Xeon).", "first relaxation of a capacitor with the learned potential PET-MAD, 6 runs (64 to 76 atoms): 15 to 28 s each on 8 vCPUs (AMD EPYC).", "r²SCAN+rVV10 relaxation of a capacitor in VASP, with steps from PET-MAD, 6 runs (64 to 76 atoms): 646 to 2,143 s each on 32 vCPUs (AMD EPYC, Intel Xeon).", "r²SCAN+rVV10 single point of a capacitor in VASP, with Bader charges by critic2 (76 atoms): 443 s on 32 vCPUs (AMD EPYC).", "PBEsol, LDA, RPBE single points of a capacitor in VASP (76 atoms): 467 s on 32 vCPUs (AMD EPYC).", "PBEsol single point of a capacitor in VASP (76 atoms): 510 s on 32 vCPUs (AMD EPYC).", "r²SCAN+rVV10 single point of a capacitor with spin in VASP (76 atoms): 853 s on 32 vCPUs (AMD EPYC).", "TASK single point of a capacitor in VASP (76 atoms): 277 s on 32 vCPUs (Intel Xeon).", "r²SCAN+rVV10 band edges and Berry phase of a crystal that repeats the film's middle in VASP (12 atoms): 64 s on 32 vCPUs (Intel Xeon)."]}